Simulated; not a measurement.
{"formula": "Sn3As2P", "space_group": "I4/mmm", "property": "electric field gradients and quadrupole couplings", "method": {"name": "r²SCAN", "program": "dft", "known_error": "In our tests on 74 crystals, 83 quadrupole couplings of various elements lay typically 10% from the measured ones, and within 25% four times in five, though small ones can be far off."}, "notes": ["The gradients are for atoms at rest. Vzz is the tensor's principal value of largest size. A coupling is the size of eQVzz/h, for the isotope's tabulated quadrupole moment Q (Stone, IAEA, INDC(NDS)-0833, 2021). A site's number counts its element's sites in the structure's order.", "Spin–orbit coupling is left out, which can move the gradients at and beside Sn. In our tests it moved some heavy elements' by next to nothing, and Bi's in Bi₂Se₃ by over half."], "caution": "Some of these results are doubtful; see the notes after them.", "values": {"sites": {"Sn1": {"Vzz_1e21_V_per_m2": -3.66, "asymmetry": 0.0}, "Sn2": {"Vzz_1e21_V_per_m2": 1.33, "asymmetry": 0.0}, "As": {"Vzz_1e21_V_per_m2": -0.23, "asymmetry": 0.0, "Vzz_axis": "along c (towards a neighbouring Sn)", "isotope": "75As", "quadrupole_coupling_size_MHz": 1.73, "highest_NQR_line_MHz": 0.866}, "P": {"Vzz_1e21_V_per_m2": 0.46, "asymmetry": 0.0}}}, "structure": {"cell": {"a": 4.026, "c": 17.053}, "sites": [["Sn", "2a", 0, 0, 0], ["Sn", "4e", 0, 0, 0.3377], ["As", "4e", 0, 0, 0.1665], ["P", "2b", 0, 0, 0.5]], "relaxed_in": "r²SCAN", "starting_structure": "a calculated one from the Alexandria database"}, "ground_state": {"method": "r²SCAN", "program": "dft", "energy_above_hull_meV_per_atom": 40, "magnetic_order": "none"}, "notes_on_the_results": {"notes": ["At As, a coarser mesh of k-points changes the gradient by 8%.", "By Löwdin's projections, As's p orbital along the axis of Vzz holds 1.21 electrons, and the two across it 1.20 each on average. These counts move charge from anions to cations, so they compare only between sites with like neighbours, and to about 0.03 electron. In our tests an imbalance of under 0.2 electron followed the gradient poorly.", "At Sn1, Sn2 and P, a coarser mesh of k-points may change the gradient by up to a quarter, or by 0.04 × 10²¹ V/m² where it is small."]}, "run_times": {"this_property": ["r²SCAN single point with electric field gradients (6 atoms, 3,087 k-points): 10 s on 16 vCPUs (AMD EPYC).", "r²SCAN single point with electric field gradients (6 atoms, 1,600 k-points): 9 s on 4 vCPUs (AMD EPYC).", "r²SCAN single point (6 atoms, 576 k-points): 11 s on 4 vCPUs (AMD EPYC).", "Together these used 4.0 vCPU-minutes."]}}